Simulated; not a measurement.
{"property": "adsorption energy", "adsorbate": "H2O2", "adsorbate_name": "hydrogen peroxide", "adsorbate_formula": "H2O2", "surface": "W(110), with half a layer of O in threefold hollows (2×1)", "series": ["Adsorption of oxidants on W(110), with half a layer of O in threefold hollows (2×1), changing the oxidant", "Adsorption of H2O2 on metals with adsorbed O, changing the metal, with its usual cover of O"], "definition": "The energy of the slab with one adsorbate, less those of the relaxed clean slab and the free adsorbate, so that a negative one means binding. It has no zero-point, thermal or spin–orbit term.", "method": "Plane-wave PAW DFT, with a dipole correction and Gaussian smearing of 0.2 eV, extrapolated to none. r²SCAN+rVV10 relaxed the slabs at a cutoff of 570 eV with a Γ-centred 3×3 mesh. rev-vdW-DF2, vdW-DF2 and RPBE each relaxed the lowest structure and its references again, with no search of its own (so a looser form may be lower in it) and with the slab scaled to its own lattice, at 510 eV (570 for vdW-DF2). The free adsorbate is in a box, at Γ with 0.01 eV of smearing. The DFT code's cutoffs are the middle of a smooth edge, and its single points have its search for lower electronic states. The slab's runs have no spin.", "slab": "The slab was cut from the bulk crystal, with 4 atomic layers. The lowest 2 are held at the bulk's places. Its cell has 64 W and 8 O, and one adsorbate on one side, which is 0.88 per nm².", "search": "The learned potential PET-MAD with D3 and another learned potential proposed poses from 208 starts and 48 further moves. DFT took a few steps in 13 trials, and went on to relax 7. The search was for the whole molecule, and didn't look for its reactions, whose products may lie much lower. Starts were put in contact, so a barrier may lie between the gas and a structure here.", "known_errors": "This sort of face wasn't checked against measurements. On others r²SCAN+rVV10 mostly bound small adsorbates too strongly, with mean errors of 23% for atoms, radicals and CO on bare metals, 31% for other molecules there and 41% on bare conducting compounds. Against the RPA on its own structures, on Cu, Ru, Mo and TiN, r²SCAN+rVV10 bound molecules more strongly by 0.42 eV on average (44%, in 38 cases), and atoms and radicals by 0.45 eV (12%, in 17). rev-vdW-DF2 did so by 21% and 13%. In 70 random cases, two searches that were at least as thorough as this one differed by over 0.05 eV in five (by up to 1.2 eV, or about 50%), and in a sixth only one of them found a minimum with the molecule whole. So a lower structure is missed in a few per cent or more. In 25 cases, 1.3 to 2 times the area moved the energy by 0.02 eV on average (1%), and 0.19 at most. On ten metallic faces two more held layers moved CO's and O's energies by 0.06 eV on average (2%), and by 0.13 at most.", "adsorption_energy_eV": {"r²SCAN+rVV10": -0.9, "rev-vdW-DF2": null, "vdW-DF2": null, "RPBE": null}, "why_null": {"rev-vdW-DF2": "It didn't keep this form in that functional. It is split into 2 × OH (bonded to the surface's W). Within the adsorbate 1 O–O bond opened. Within the slab 2 W–O bonds opened and 1 W–O bond formed.", "vdW-DF2": "It didn't keep this form in that functional. It is split into 2 × OH (bonded to the surface's W). Within the adsorbate 1 O–O bond opened.", "RPBE": "It didn't keep this form in that functional. It is split into O (bonded to the surface's W) and H2O (with no bond to the surface). Within the adsorbate 1 O–O and 1 O–H bonds opened and 1 O–H bond formed."}, "lower_product_from_another_start": {"about": "So in r²SCAN+rVV10 the whole adsorbate is at best metastable. The barrier to this wasn't calculated and may be high, and other products may lie lower.", "binding": "It is split into 2 × OH (bonded to the surface's W). Within the adsorbate 1 O–O bond opened.", "energy_from_the_same_zero_eV": {"r²SCAN+rVV10": -6.17, "rev-vdW-DF2": -5.66, "vdW-DF2": -5.25, "RPBE": -4.69}}, "log10_of_the_desorption_rate_per_s": {"about": "Only an estimate, which takes the binding energy for the barrier. Its prefactor of 1e15 per second is assumed, and could be off by two or three powers of ten. Each 0.1 eV of error in the energy is about another, and r²SCAN+rVV10 mostly binds too strongly, so the true rate is probably higher. A reaction may come first.", "150 °C": {"r²SCAN+rVV10": 4}, "300 °C": {"r²SCAN+rVV10": 7}}, "in_r²SCAN+rVV10": {"geometry": {"about": "A bond here is a distance within 0.4 Å of the sum of two covalent radii, or 0.3 Å with H.", "binding": "2 of its O are each bonded to 1 W of the surface.", "bonds_to_the_surface": {"adsorbate O (which had bonds to 1 H and 1 O) to surface W (which had 1 O among its neighbours)": {"ang": [2.32], "bond_index_ICOBI": [0.23]}, "adsorbate O (which had bonds to 1 H and 1 O) to surface W (which had 2 O among its neighbours)": {"ang": [2.42], "bond_index_ICOBI": [0.18]}}, "height_of_its_lowest_O_over_the_outermost_O_ang": 1.12, "its_most_changed_bonds_free_and_adsorbed_ang": {"O–O": [[1.451, 1.472]], "O–H": [[0.966, 0.983], [0.965, 0.978]]}, "largest_move_in_the_slab_but_for_H_ang": {"O": 0.1}, "shortest_distance_to_its_periodic_images_ang": 8.85}, "parts_of_the_energy_eV": {"straining_the_slab": 0.12, "straining_the_adsorbate": 0.05, "joining_the_two_in_those_shapes": -1.07}, "rVV10's_term_within_the_whole_eV": -0.26, "bader_charges_e": {"net_on_the_adsorbate's_atoms": 0.03, "at_its_closest_bonds_before_and_after": {"surface W (which had 1 O among its neighbours)": [0.38, 0.51], "adsorbate O (which had bonds to 1 H and 1 O)": [-0.57, -0.63], "surface W (which had 2 O among its neighbours)": [0.65, 0.73]}}, "dipole_of_the_free_adsorbate_debye": 1.75, "work_function_clean_and_covered_eV": [5.13, 4.4], "d_band_centre_of_the_clean_site_from_the_fermi_level_eV": {"W": -0.18}, "vibrations": {"about": "Harmonic and unscaled. The slab is fixed. Modes against the surface are rough, and those under 100 cm⁻¹ aren't listed.", "free_per_cm": [3758, 3757, 1439, 1333, 942, 377], "adsorbed_per_cm": [3592, 3505, 1396, 1219, 739, 620, 575, 266, 205, 171, 166, 115], "change_of_zero_point_energy_on_adsorption_eV": 0.06}, "other_relaxed_structures": [{"binding": "1 of its O is bonded to 1 W of the surface. It donates 1 hydrogen bond.", "closest_bonds": ["adsorbate O (which had bonds to 1 H and 1 O) to surface W (which had 1 O among its neighbours), 2.29 Å"], "energy_from_the_same_zero_eV": -0.89}, {"binding": "1 of its O is bonded to 1 W of the surface. It donates 1 hydrogen bond.", "closest_bonds": ["adsorbate O (which had bonds to 1 H and 1 O) to surface W (which had 1 O among its neighbours), 2.30 Å"], "energy_from_the_same_zero_eV": -0.86}], "structure": {"about": "In Å, from the slab's nearest atom, with z along the outward normal.", "cell_ang": [[10.951, 0.0, 0.0], [-3.65, 10.325, 0.0], [0.0, 0.0, 25.0]], "adsorbate": ["O 2.69 1.60 1.10", "O 1.25 1.91 1.19", "H 3.11 2.40 1.50", "H 0.90 1.03 1.47"], "nearest_atoms_of_the_slab": ["O 0.00 0.00 0.00", "O 4.68 2.67 0.00", "W 3.17 1.78 -1.17", "W 0.53 1.73 -1.11", "O -0.94 2.64 -0.02", "O 3.69 5.20 -0.03", "W 1.43 -0.89 -1.18", "O 5.50 0.05 -0.03", "W 2.25 4.41 -1.25", "W 4.07 -0.78 -1.22", "W -0.38 4.29 -1.17", "W 5.10 4.29 -1.19", "O 0.94 -2.53 -0.03"]}}, "orbital_levels_from_the_vacuum_eV": {"about": "An empty level within 1.2 eV of the vacuum is left out.", "r²SCAN+rVV10": {"free_adsorbate": {"highest_filled": -6.84}}}, "runs_below": "They are those on the slab with its adsorbate, and any that ran out of memory. The references' had like inputs, and are left out with their warnings. The first steps were stopped after six on purpose, which the DFT code can call a failure.", "run_times": ["relaxations with a learned potential, and not DFT (76 atoms): 25 s on one shared H100.", "search for poses with the learned potential PET-MAD-S 1.6.0 and D3 (76 atoms): 850 s on 16 vCPUs (AMD EPYC).", "r²SCAN+rVV10 first steps from several poses in the DFT code, 4 runs (76 atoms): 691 to 3,208 s each on 8 vCPUs (AMD EPYC, Intel Xeon).", "r²SCAN+rVV10 relaxation, 5 runs (76 atoms): 339 to 1,333 s each on 8 vCPUs (AMD EPYC, Intel Xeon).", "r²SCAN+rVV10 forces at displaced structures, for vibrations, in the DFT code (76 atoms): 4,992 s on 8 vCPUs (Intel Xeon).", "run in the DFT code that needed more memory, 2 runs: 485 to 522 s each on 8 vCPUs (AMD EPYC).", "r²SCAN+rVV10 single point (76 atoms): 326 s on 16 vCPUs (AMD EPYC).", "r²SCAN+rVV10 single point, 3 runs (76 atoms): 509 to 956 s each on 8 vCPUs (Intel Xeon).", "rev-vdW-DF2 relaxation, 2 runs (76 atoms): 266 to 971 s each on 8 vCPUs (AMD EPYC, Intel Xeon).", "rev-vdW-DF2 single point, 2 runs (76 atoms): 159 to 170 s each on 8 vCPUs (Intel Xeon).", "vdW-DF2 relaxation, 2 runs (76 atoms): 811 to 2,565 s each on 8 vCPUs (Intel Xeon).", "vdW-DF2 single point, 2 runs (76 atoms): 326 to 345 s each on 8 vCPUs (Intel Xeon).", "RPBE relaxation, 2 runs (76 atoms): 368 to 3,089 s each on 8 vCPUs (AMD EPYC, Intel Xeon).", "RPBE single point, 2 runs (76 atoms): 76 to 112 s each on 8 vCPUs (AMD EPYC)."]}